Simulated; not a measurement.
{"formula": "Bi2Ge3O9", "space_group": "P6_3/m", "property": "the elastic constants, and the bulk, shear and Young's moduli", "method": {"name": "small strains, starting from the crystal as relaxed in r²SCAN", "program": "VASP 6.6.1", "run_in": "r²SCAN", "as_run": ["VASP strained the relaxed crystal, in r²SCAN."], "in_general": "The cell is strained slightly along each independent direction, its atoms are relaxed, and the elastic constants are read from the stresses, in the ground state's own method and magnetic order. The moduli are Hill's means for a dense polycrystal at 0 K. They say how a perfect crystal gives at first, and nothing of when it yields or breaks. Our DFT code, VASP or ABINIT gives the forces and stresses, and our own scripts fit the constants to them. Outside our DFT code they also relax the atoms, and they correct VASP's stress for its cutoff."}, "notes": ["VASP strained the relaxed crystal, in r²SCAN."], "structure": {"cell": {"a": 7.006, "c": 9.928}, "sites": [["Bi", "4f", "1/3", "2/3", 0.0266], ["Ge", "6h", 0.2919, 0.0749, 0.25], ["O", "6h", 0.0667, 0.7993, 0.25], ["O", "12i", 0.0782, 0.65, 0.6028]], "relaxed_in": "r²SCAN", "starting_structure": "a measured one from the Crystallography Open Database"}, "values": {"bulk_modulus_in_GPa": 48, "shear_modulus_in_GPa": 35, "Young's_modulus_in_GPa": 84}, "notes_on_the_results": {"notes": ["Elastic constants in GPa (atoms relaxed under strains of about 1%, x along a and y in the plane of a and b): C₁₁ = 108, C₁₂ = 14.5, C₁₃ = 29.1, C₃₃ = 74.1, C₄₄ = 29.5.", "A polycrystal, by Hill's mean: bulk modulus 48.2 GPa, shear modulus 34.5 GPa, Young's modulus 83.6 GPa, Poisson's ratio 0.21."]}, "run_times": {"this_calculation": ["The learned potential PET-OMat, finite-difference Hessian to precondition DFT's relaxation, 5 runs (28 atoms): 8 to 13 s each on 4 vCPUs (Intel Xeon), summing to 53 s.", "VASP, r²SCAN relaxation in a fixed cell for the elastic constants, 3 runs (28 atoms, 48 k-points): from 7.7 min (2 steps) to 19 min (4 steps) on 16 vCPUs, summing to 39 min.", "VASP, r²SCAN relaxation in a fixed cell for the elastic constants, 2 runs (28 atoms, 48 k-points, 5 steps): 21 to 32 min each on 32 vCPUs (AMD EPYC).", "Together these used 39 vCPU-hours."]}}